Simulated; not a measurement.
{"series": "SiO* → O* + Si* on Mo(110)", "what_changes": "the layer that covers the face", "about": "These values are gathered from the members' own records, and the series may have further members that aren't given here. A pair of members is compared in the methods that have both. The methods disagree on it if two put it in opposite orders, each by more than any stated margin, and it's otherwise too close to tell if one is within that margin. Signs are counted likewise. A percentage is null where the mean size is within the margin. Agreement between methods doesn't show that they're right.", "quantities": [{"quantity": "the top above the free molecule, in eV", "methods_and_checks": ["Plane-wave PAW DFT. rev-vdW-DF2 made the structures and vibrations, from starts that learned potentials proposed, and r²SCAN+rVV10, optB88-vdW and RPBE are single points on those structures. optB88-vdW is close kin to rev-vdW-DF2, so their agreement shows little. RPBE has no dispersion, so it binds large fragments too weakly, to the slab and to each other. A star marks what is adsorbed. Energies are electronic, with no zero-point energy unless they say so. PET-MAD ran with D3 dispersion. A covered cell keeps its whole layer, and no barrier to getting through that is counted. Against 15 barriers of small molecules on Ru, Rh, Ir and NiAl, derived from measurements (three are those of functionals that match molecular beams, one of them RPBE), the mean absolute error was 0.41 eV (46% of the mean size) in rev-vdW-DF2, 0.50 (55%) in r²SCAN+rVV10, 0.35 (39%) in optB88-vdW and 0.16 (18%) in RPBE. On average rev-vdW-DF2 put the 7 from the gas 0.56 eV (77%) too low, the 5 splittings on the surface 0.29 eV (31%) too low and the 3 recombinations 0.28 eV (22%) too high. In rev-vdW-DF2, 29 differences between them of over 0.2 eV (0.87 on average) were 58% off, and 86% had the right sign. So rev-vdW-DF2 missed our pass mark (0.2 eV and 25%, with differences under 50% off and 85% right in sign). RPBE met it. Trends between faces are barely tested. No measured case had a halogen, a precursor or a large ligand, or was on Mo or a silicide. That check is of clean faces. Among spectators only two values were checked, water's binding among O on Ru and CO's barrier to burning among O on Rh (with 0.44 of a layer, against the measured 0.5), and the mean absolute error was 0.18 eV (20% of the mean size) in rev-vdW-DF2, 0.33 (37%) in r²SCAN+rVV10, 0.18 (21%) in optB88-vdW and 0.27 (30%) in RPBE. These are too few for a pass."], "members": [{"member": "none", "rev-vdW-DF2": -3.26, "r²SCAN+rVV10": -3.68, "optB88-vdW": -3.16, "RPBE": -2.57}, {"member": "O*, 12 in the cell, or 10.7 a nm²", "note": "Its own record lists doubts. ", "r²SCAN+rVV10": -2.43, "optB88-vdW": -1.89, "RPBE": -1.15}, {"member": "Si*, 19 in the cell, or 16.9 a nm²", "note": "Its own record lists doubts.", "rev-vdW-DF2": -1.45, "r²SCAN+rVV10": -1.53, "optB88-vdW": -1.41, "RPBE": -0.81}]}]}